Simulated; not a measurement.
{"fragment": "SiI", "formula": "SiI", "face": "TaSi₂(10-12)", "about": "Part of a network of reactions for the thermal atomic layer deposition of TaSi2 on itself. The slab was cut from the crystal at rev-vdW-DF2's lattice (a = 4.800, c = 6.586 Å), and is 7.6 Å thick, with its lowest 52% of atoms held and Si outermost. In rev-vdW-DF2 it had the lowest surface energy of 24 endings of 6 low-index faces that aren't polar, each in its smallest cell, at chemical potentials midway between those of the film's equilibria with its two neighbouring solids. In rev-vdW-DF2's tests of this slab with Cl, CO and an adatom, a finer k-mesh than the energies' moved an energy of adsorption by up to 0.009 eV (0.6%), a wider cell (where the site was the same) by 0.01 eV (0.7%), and more held layers by 0.06 eV (3.8%), where the percentages are of those energies' mean size.", "method": "Plane-wave PAW DFT. rev-vdW-DF2 made the structures and vibrations, from starts that learned potentials proposed, and r²SCAN+rVV10, optB88-vdW and RPBE are single points on those structures. optB88-vdW is close kin to rev-vdW-DF2, so their agreement shows little, and RPBE has no dispersion, so it binds large fragments too weakly. A star marks what is adsorbed. Each fragment is alone in its cell on a clean face, where a film that grows is crowded and rough. Energies are electronic, with no zero-point energy unless they say so. The slab is Ta27Si60, with its lowest 45 atoms held, in a cell of 1.53 nm² by 25 Å, with a dipole correction. Its k-mesh is 2×2 shifted for structures and 3×3 shifted for energies, which are extrapolated from a Gaussian smearing of 0.2 eV. Each energy had a search for lower electronic states. rev-vdW-DF2's also tested for a magnet, and the other methods have spin only where it found one. Free molecules and solids were relaxed in rev-vdW-DF2 too, in cells and meshes of their own, and each method has one cutoff for them and the slab. Atoms count as bonded within 1.22 times the sum of their covalent radii plus 0.1 Å, and hollows of different stacking aren't told apart. Wavenumbers are with the slab held still, so by the reduced mass the stretch of a bond to one of its atoms is too low, by up to about half where that atom is much the lighter.", "search": "The learned potential PET-MAD relaxed 40 starts, which were made by docking it at random sites. It then tried 16 changes to the lowest. Another learned potential relaxed 48 more starts. DFT relaxed 5 of the proposed structures.", "known_errors": ["Against 9 binding energies of H, O and small molecules on Ru, Rh and Ir, derived from measurements, the mean absolute error was 0.33 eV (29% of the mean size) in rev-vdW-DF2, 0.49 (43%) in r²SCAN+rVV10, 0.33 (29%) in optB88-vdW and 0.29 (25%) in RPBE. In rev-vdW-DF2, all of them were too strong. RPBE's error is mostly that of NH₃ and two alkanes, which it binds too weakly or not at all. In rev-vdW-DF2, 7 differences between them of over 0.2 eV (0.61 on average) were 25% off, and 100% had the right sign. So rev-vdW-DF2 missed our pass mark (0.2 eV and 25%, with differences under 50% off and 85% right in sign). Trends between faces are barely tested. No measured case had a halogen, a precursor or a large ligand, or was on Mo or a compound.", "A random 75 early fragments were searched again, about three times as hard and from another seed. In rev-vdW-DF2 that found a state over 0.1 eV lower (3% of a mean formation energy) in 6 of them, by at most 0.8 eV. The larger ones among them had had about 50 to 65 starts on PET-MAD, where later ones have 112."], "first_starts_that_became_something_else_on_PET-MAD": {"I* + Si*": 10}, "formation_energy_eV": {"reaction": "SiH4(g) + HI(g) → SiI* + 2.5 H2(g)", "rev-vdW-DF2": -1.69, "r²SCAN+rVV10": -1.7, "optB88-vdW": -1.56, "RPBE": -1.11, "range": "0.59 eV, 39% of their mean size (0.14 eV without RPBE)", "signs": "agree"}, "in_rev-vdW-DF2": {"bonded": "Si to 2 Si and 2 Ta", "bonds_to_the_slab_Å": {"Si1–Si(s)": [2.4, 2.43], "Si1–Ta(s)": [2.66, 2.71]}, "own_bonds_Å": {"Si1–I2": 2.48}, "bader_charge_e": -0.33, "bader_charges_e": {"Si1": 0.12, "I2": -0.45}, "work_function_eV": {"clean": 4.94, "with_it": 4.99}, "d_band_centre_of_the_bonded_atoms_when_clean_eV": 0.59, "largest_move_of_a_slab_atom_Å": 0.12, "wavenumbers_cm-1": "27 28 98 199 250 394", "poses_and_their_eV_above_it_on_the_structures_mesh": [["Si to 2 Si and 2 Ta", 0.0], ["Si to 1 Si and 2 Ta", 0.04], ["Si to 2 Si and 2 Ta", 0.11], ["Si to 3 Si and 2 Ta", 0.12], ["Si to 3 Si and 1 Ta", 0.38]], "structure_Å": "Si1 0.00 0.00 0.40; I2 -0.63 -0.15 2.80; Ta(s) -1.77 -0.55 -1.58; Ta(s) 1.21 -1.72 -1.23; Si(s) -0.95 1.98 -0.63; Si(s) 2.12 0.79 -0.40"}, "run_times": ["a search for a fragment's poses with the learned potential PET-MAD (89 atoms): 169 s on 16 vCPUs (AMD EPYC).", "relaxations with a learned potential, and not DFT (89 atoms): 7 s on one shared H100.", "rev-vdW-DF2 relaxation of a slab, 6 runs (87 to 89 atoms): 36 to 379 s each on 16 vCPUs (AMD EPYC, Intel Xeon).", "rev-vdW-DF2 single point on a slab, with a search for lower electronic states, 4 runs (87 to 89 atoms): 24 to 487 s each on 16 vCPUs (AMD EPYC).", "r²SCAN+rVV10 single point on a slab, with a search for lower electronic states, 2 runs (87 to 89 atoms): 135 to 286 s each on 16 vCPUs (AMD EPYC).", "optB88-vdW single point on a slab, with a search for lower electronic states, 2 runs (87 to 89 atoms): 43 to 99 s each on 16 vCPUs (AMD EPYC).", "RPBE single point on a slab, with a search for lower electronic states, 2 runs (87 to 89 atoms): 48 to 66 s each on 16 vCPUs (AMD EPYC).", "rev-vdW-DF2 force constants of an adsorbate by finite differences in the DFT code (89 atoms): 296 s on 16 vCPUs (AMD EPYC)."]}